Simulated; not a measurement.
{"formula": "TiRh5Zn2", "space_group": "I4/mmm", "property": "electric field gradients and quadrupole couplings", "method": {"name": "r²SCAN", "program": "dft", "known_error": "In our tests on 74 crystals, 83 quadrupole couplings of various elements lay typically 10% from the measured ones, and within 25% four times in five, though small ones can be far off."}, "notes": ["The gradients are for atoms at rest. Vzz is the tensor's principal value of largest size. A coupling is the size of eQVzz/h, for the isotope's tabulated quadrupole moment Q (Stone, IAEA, INDC(NDS)-0833, 2021). A site's number counts its element's sites in the structure's order."], "caution": "Some of these results are doubtful; see the notes after them.", "values": {"sites": {"Ti": {"Vzz_1e21_V_per_m2": -0.4, "asymmetry": 0.0, "isotope": "49Ti", "quadrupole_coupling_size_MHz": 2.42, "highest_NQR_line_MHz": 0.518}, "Rh1": {"Vzz_1e21_V_per_m2": -3.23, "asymmetry": 0.0}, "Rh2": {"Vzz_1e21_V_per_m2": 4.32, "asymmetry": 0.53}, "Zn": {"Vzz_1e21_V_per_m2": -0.84, "asymmetry": 0.0, "Vzz_axis": "along c", "isotope": "67Zn", "quadrupole_coupling_size_MHz": 2.48, "highest_NQR_line_MHz": 0.743}}}, "structure": {"cell": {"a": 3.95, "c": 14.017}, "sites": [["Ti", "2a", 0, 0, 0], ["Rh", "2b", 0, 0, 0.5], ["Rh", "8g", 0, 0.5, 0.1279], ["Zn", "4e", 0, 0, 0.2495]], "relaxed_in": "r²SCAN", "starting_structure": "a calculated one from the Alexandria database"}, "ground_state": {"method": "r²SCAN", "program": "dft", "energy_above_hull_meV_per_atom": 39, "magnetic_order": "none"}, "notes_on_the_results": {"notes": ["At Ti, Rh1 and Rh2, a coarser mesh of k-points may change the gradient by up to a quarter, or by 0.04 × 10²¹ V/m² where it is small."]}, "run_times": {"this_property": ["r²SCAN single point with electric field gradients (8 atoms, 3,888 k-points): 22 s on 16 vCPUs (AMD EPYC).", "r²SCAN single point with electric field gradients (8 atoms, 1,728 k-points): 26 s on 4 vCPUs (AMD EPYC).", "Together these used 7.6 vCPU-minutes."]}}